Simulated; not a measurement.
{"step": "cyclo[C(CH2CH3)CH2CH2CHCH]* → EtCpH* + H*", "abbreviations": {"EtCpH": "1-ethylcyclopentadiene, C7H10"}, "face": "NiSi(111)", "about": "Part of a network of reactions for the thermal atomic layer deposition of NiSi on itself. The slab was cut from the crystal at rev-vdW-DF2's lattice (a = 5.156, b = 3.364, c = 5.600 Å), and is 8.2 Å thick, with its lowest 57% of atoms held and Ni and Si outermost. In rev-vdW-DF2 it had the lowest surface energy, by only 1 to 3%, of 39 endings of 9 low-index faces that aren't polar, each in its smallest cell, at chemical potentials midway between those of the film's equilibria with its two neighbouring solids. In rev-vdW-DF2's tests of this slab with Cl, CO and an adatom, a finer k-mesh than the energies' moved an energy of adsorption by up to 0.01 eV (0.8%), a wider cell (where the site was the same) by 0.009 eV (0.7%), and more held layers by 0.03 eV (2.3%), where the percentages are of those energies' mean size.", "method": "Plane-wave PAW DFT in our DFT code. rev-vdW-DF2 made the structures and vibrations, from starts that learned potentials proposed, and r²SCAN+rVV10, optB88-vdW and RPBE are single points on those structures. optB88-vdW is close kin to rev-vdW-DF2, so their agreement shows little, and RPBE has no dispersion, so it binds large fragments too weakly. A star marks what is adsorbed. Each fragment is alone in its cell on a clean face, where a film that grows is crowded and rough. Energies are electronic, with no zero-point energy unless they say so. The slab is Ni42Si48, with its lowest 51 atoms held, in a cell of 1.16 nm² by 25 Å, with a dipole correction. Its k-mesh is 2×2 shifted for structures and 3×3 shifted for energies, which are extrapolated from a Gaussian smearing of 0.2 eV. Each energy had a search for lower electronic states. rev-vdW-DF2's also tested for a magnet, and the other methods have spin only where it found one. Wavenumbers are with the slab held still, so by the reduced mass the stretch of a bond to one of its atoms is too low, by up to about half where that atom is much the lighter. Reactants and products are each at their lowest found, and apart, from runs that aren't among those timed here. Atoms count as bonded within 1.22 times the sum of their covalent radii plus 0.1 Å, and hollows of different stacking aren't told apart.", "search": "The learned potential PET-MAD began 18 scans and 40 guesses with the bonds half made, and refined the lowest, which it also tried at 24 other places. Another learned potential climbed from 32 copies of the lowest tops. DFT tried 2 of the lowest paths, and a lower one may exist. Moves between sites and conformers are taken to be faster than the step. One calculator jumped between all these structures, which is the likely cause of any warning on its trajectory's energy.", "known_errors": ["Against 15 barriers of small molecules on Ru, Rh, Ir and NiAl, derived from measurements (three are those of functionals that match molecular beams, one of them RPBE), the mean absolute error was 0.41 eV (46% of the mean size) in rev-vdW-DF2, 0.50 (55%) in r²SCAN+rVV10, 0.35 (39%) in optB88-vdW and 0.16 (18%) in RPBE. On average rev-vdW-DF2 put the 7 from the gas 0.56 eV (77%) too low, the 5 splittings on the surface 0.29 eV (31%) too low and the 3 recombinations 0.28 eV (22%) too high. In rev-vdW-DF2, 29 differences between them of over 0.2 eV (0.87 on average) were 58% off, and 86% had the right sign. So rev-vdW-DF2 missed our pass mark (0.2 eV and 25%, with differences under 50% off and 85% right in sign). RPBE met it. Trends between faces are barely tested. No measured case had a halogen, a precursor or a large ligand, or was on Mo or a silicide.", "A random 162 steps were searched again on PET-MAD alone, about three times as hard and from another seed. In rev-vdW-DF2 its top was over 0.1 eV lower (about 14% of a typical barrier) in 24, and that much higher in 11. Only 10 of the lower ones were converged saddles that lead to the products, and those were at most 0.5 eV lower.", "As a test of the program alone, VASP made r²SCAN+rVV10 single points on the same structures for 1099 steps of smaller fragments without spin. Its barriers differed from our DFT code's by a mean 0.004 eV (0.6% of their mean size), and by at most 0.03."], "outcome": "The top is a saddle that was converged on DFT's forces, with a negative curvature along its mode. DFT relaxations from its two sides gave the structures before and after it. Those could stop at 0.05 eV/Å, so either may be a shelf and no true minimum.", "top_above_the_reactants_eV": {"rev-vdW-DF2": 1.26, "r²SCAN+rVV10": 1.29, "optB88-vdW": 1.37, "RPBE": 1.41, "range": "0.15 eV, 11% of their mean size (0.11 eV without RPBE)"}, "reaction_energy_eV": {"rev-vdW-DF2": 0.23, "r²SCAN+rVV10": 0.2, "optB88-vdW": 0.26, "RPBE": 0.25, "range": "0.06 eV, 26% of their mean size (0.06 eV without RPBE)", "signs": "agree"}, "rates": {"about": "By transition-state theory, at kT/h over the highest in free energy of the top and the two sides, with no tunnelling, diffusion or count of equivalent paths. Where two fragments meet, a constant is per site, and is to be multiplied by both coverages. The adsorbate's atoms vibrate harmonically on a rigid slab, with imaginary modes and those under 50 cm⁻¹ raised to that, which understates the entropy of what is loosely bound.", "°C": [200, 300, 400], "forward": {"rev-vdW-DF2_zero_point_change_to_the_top_eV": -0.17, "rev-vdW-DF2_prefactor_over_the_top_at_300_°C_per_s": "4.6e+12", "log10_rate_constant_per_s": {"rev-vdW-DF2": [1.0, 3.1, 4.5], "r²SCAN+rVV10": [0.6, 2.8, 4.3], "optB88-vdW": [-0.2, 2.1, 3.7], "RPBE": [-0.7, 1.7, 3.4], "range": [1.7, 1.4, 1.1], "range_without_RPBE": [1.2, 1.0, 0.8]}}, "backward": {"rev-vdW-DF2_zero_point_change_to_the_top_eV": -0.05, "rev-vdW-DF2_prefactor_over_the_top_at_300_°C_per_s": "4.3e+12", "log10_rate_constant_per_s": {"rev-vdW-DF2": [2.2, 4.0, 5.3], "r²SCAN+rVV10": [1.5, 3.5, 4.8], "optB88-vdW": [1.4, 3.4, 4.8], "RPBE": [0.8, 2.9, 4.4], "range": [1.4, 1.1, 0.9], "range_without_RPBE": [0.8, 0.6, 0.5]}}}, "in_rev-vdW-DF2": {"apart": {"cyclo[C(CH2CH3)CH2CH2CHCH]*": "C to 1 Si (×3)", "EtCpH*": "C to 1 Si (×2); C to 1 Ni (×2)", "H*": "H to 1 Si"}, "along_the_path": {"before": {"eV_against_the_top_on_the_structures_mesh": -1.28, "parting_C13–H15_Å": 1.1, "bonded": "C to 1 Si (×3)"}, "top": {"eV_against_the_top_on_the_structures_mesh": 0.0, "parting_C13–H15_Å": 1.79, "bonded": "C to 1 Si (×3); C to 1 Ni; H to 1 Ni"}, "after": {"eV_against_the_top_on_the_structures_mesh": -0.42, "parting_C13–H15_Å": 2.7, "bonded": "C to 1 Si (×3); C to 1 Ni; H to 1 Ni and 1 Si"}}, "at_the_top": {"bonds_to_the_slab_Å": {"C8–Si(s)": [1.95], "C9–Si(s)": [1.96], "C11–Si(s)": [1.9], "C13–Ni(s)": [2.19], "H15–Ni(s)": [1.49]}, "own_bonds_Å": {"C1–C5": 1.53, "C5–C8": 1.53, "C8–C9": 1.56, "C9–C11": 1.55, "C11–C13": 1.55, "C8–C16": 1.54, "C13–C16": 1.51}, "bader_charge_e": -1.88, "bader_charges_e": {"C1": 0.02, "C5": 0.05, "C8": -0.57, "C9": -0.59, "C11": -0.62, "C13": -0.13, "C16": 0.04}, "work_function_eV": {"clean": 4.92, "with_it": 4.27}, "d_band_centre_of_the_bonded_atoms_when_clean_eV": -2.02, "largest_move_of_a_slab_atom_Å": 0.4, "wavenumbers_cm-1": "824i 92 108 153 173 205 260 269 284 327 410 414 465 562 612 664 700 755 827 844 900 919 942 988 996 1009 1039 1063 1066 1077 1131 1149 1169 1193 1220 1255 1259 1305 1364 1418 1426 1441 1449 1950 2858 2886 2906 2912 2932 2939 2967 2993 3004 3006", "structure_Å": "C1 0.00 0.00 3.13; H2 0.78 0.14 2.37; H3 -0.25 0.99 3.53; H4 0.43 -0.59 3.95; C5 -1.24 -0.68 2.54; H6 -1.96 -0.89 3.35; H7 -1.76 0.02 1.85; C8 -0.95 -2.00 1.82; C9 -2.23 -2.84 1.54; H10 -2.96 -2.68 2.35; C11 -1.77 -4.32 1.49; H12 -2.37 -4.98 2.14; C13 -0.26 -4.29 1.87; H14 0.05 -5.19 2.40; H15 1.33 -4.55 1.10; C16 -0.07 -2.98 2.61; H17 -0.47 -3.08 3.64; H18 0.98 -2.66 2.69; Si(s) -0.13 -1.86 0.06; Si(s) -3.17 -2.48 -0.14; Si(s) -1.57 -4.93 -0.30; Ni(s) 0.61 -4.15 -0.13"}}, "run_times": ["a search for a fragment's poses with the learned potential PET-MAD (108 atoms): 1,010 s on 16 vCPUs (AMD EPYC).", "a search for a step's saddles with the learned potential PET-MAD (108 atoms): 1,487 s on 16 vCPUs (Intel Xeon).", "rev-vdW-DF2 search for a saddle and its ends in our DFT code, with the learned potential PET-MAD choosing the steps (108 atoms): 1,103 s on 16 vCPUs (AMD EPYC).", "rev-vdW-DF2 relaxation of a slab in our DFT code (90 atoms): 40 s on 16 vCPUs (AMD EPYC).", "rev-vdW-DF2 single point on a slab in our DFT code, with a search for lower electronic states, 3 runs (90 to 108 atoms): 27 to 440 s each on 16 vCPUs (AMD EPYC).", "r²SCAN+rVV10 single point on a slab in our DFT code, with a search for lower electronic states, 2 runs (90 to 108 atoms): 126 to 280 s each on 16 vCPUs (AMD EPYC).", "optB88-vdW single point on a slab in our DFT code, with a search for lower electronic states, 2 runs (90 to 108 atoms): 44 to 95 s each on 16 vCPUs (AMD EPYC, Intel Xeon).", "RPBE single point on a slab in our DFT code, with a search for lower electronic states, 2 runs (90 to 108 atoms): 29 to 67 s each on 16 vCPUs (AMD EPYC).", "searches for saddles and their ends with a learned potential, and not DFT (108 atoms): 7 s on one shared H100.", "rev-vdW-DF2 force constants of an adsorbate by finite differences in our DFT code, 3 runs (108 atoms): 786 to 1,150 s each on 16 vCPUs (AMD EPYC)."]}